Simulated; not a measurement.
{"formula": "ZrS2", "space_group": "R-3m", "property": "electric field gradients and quadrupole couplings", "method": {"name": "r²SCAN+rVV10", "program": "dft", "known_error": "In our tests on 74 crystals, 83 quadrupole couplings of various elements lay typically 10% from the measured ones, and within 25% four times in five, though small ones can be far off."}, "notes": ["The gradients are for atoms at rest. Vzz is the tensor's principal value of largest size. A coupling is the size of eQVzz/h, for the isotope's tabulated quadrupole moment Q (Stone, IAEA, INDC(NDS)-0833, 2021)."], "caution": "The crystal's structure or ground state is in some doubt; see the notes after the results.", "values": {"sites": {"Zr": {"Vzz_1e21_V_per_m2": -0.36, "asymmetry": 0.0, "isotope": "91Zr", "quadrupole_coupling_size_MHz": 1.55, "highest_NQR_line_MHz": 0.466}, "S": {"Vzz_1e21_V_per_m2": -0.21, "asymmetry": 0.0, "Vzz_axis": "along c", "isotope": "33S", "quadrupole_coupling_size_MHz": 0.358, "highest_NQR_line_MHz": 0.179}}}, "structure": {"cell": {"a": 3.679, "c": 17.975}, "sites": [["Zr", "3a", 0, 0, 0], ["S", "6c", 0, 0, 0.2532]], "relaxed_in": "r²SCAN+rVV10", "starting_structure": "a calculated one from the Alexandria database"}, "ground_state": {"method": "r²SCAN+rVV10", "program": "dft", "energy_above_hull_meV_per_atom": 8, "magnetic_order": "none"}, "notes_on_the_results": {"notes": ["By Löwdin's projections, S's p orbital along the axis of Vzz holds 1.56 electrons, and the two across it 1.54 each on average. These counts move charge from anions to cations, so they compare only between sites with like neighbours, and to about 0.03 electron. In our tests an imbalance of under 0.2 electron followed the gradient poorly.", "The remaining notes are on the crystal's structure and ground state.", "The crystal lies 8 meV per atom above another structure of this formula, in space group P-3m1.", "At its size, the gap in r²SCAN+rVV10 is typically 20 to 40% too narrow, by our tests, and can be under half the real one."]}, "run_times": {"this_property": ["r²SCAN+rVV10 single point with electric field gradients (3 atoms, 500 k-points): 5 s on 4 vCPUs (AMD EPYC).", "r²SCAN+rVV10 single point (3 atoms, 500 k-points): 4 s on 4 vCPUs (AMD EPYC).", "Together these used 36 vCPU-seconds."]}}